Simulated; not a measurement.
{"formula": "HfNiPtCu", "space_group": "I-4m2", "property": "electric field gradients and quadrupole couplings", "method": {"name": "r²SCAN", "program": "our DFT code", "known_error": "These runs use's own PAW data, which differ from the ground state's."}, "notes": ["The gradients are for atoms at rest. Vzz is the tensor's principal value of largest size. A coupling is the size of eQVzz/h, for the isotope's tabulated quadrupole moment Q (Stone, IAEA, INDC(NDS)-0833, 2021).", "Spin–orbit coupling is left out, which can move the gradients at and beside Hf and Pt. In our tests it moved some heavy elements' by next to nothing, and Bi's in Bi₂Se₃ by over half.", "We haven't compared a gradient at Pt with measurement, so the known error doesn't cover it."], "caution": "Some of these results are doubtful; see the notes after them.", "structure": {"cell": {"a": 3.871, "c": 7.649}, "sites": [["Hf", "2a", 0, 0, 0], ["Ni", "2c", 0, 0.5, 0.25], ["Pt", "2d", 0, 0.5, 0.75], ["Cu", "2b", 0, 0, 0.5]], "relaxed_in": "r²SCAN", "starting_structure": "a calculated one from the Alexandria database"}, "values": {"sites": {"Hf": {"Vzz_1e21_V_per_m2": -6.39, "asymmetry": 0.0, "isotope": "177Hf", "quadrupole_coupling_size_MHz": 521, "highest_NQR_line_MHz": 112}, "Ni": {"Vzz_1e21_V_per_m2": 0.58, "asymmetry": 0.0, "isotope": "61Ni", "quadrupole_coupling_size_MHz": 2.29, "highest_NQR_line_MHz": 1.14}, "Pt": {"Vzz_1e21_V_per_m2": 2.55, "asymmetry": 0.0, "Vzz_axis": "along c"}, "Cu": {"Vzz_1e21_V_per_m2": -4.45, "asymmetry": 0.0, "isotope": "63Cu", "quadrupole_coupling_size_MHz": 23.7, "highest_NQR_line_MHz": 11.8}}}, "ground_state": {"method": "r²SCAN", "program": "our DFT code", "energy_above_hull_meV_per_atom": 39, "magnetic_order": "none"}, "notes_on_the_results": {"notes": ["At Pt, a coarser mesh of k-points changes the gradient by 14%.", "By Löwdin's projections in our DFT code, Pt's d orbitals hold 8.97 electrons, and dxy + dx²−y² − (dxz + dyz)/2 − dz² is +0.03, with z along the axis of Vzz. These counts move charge from anions to cations, so they compare only between sites with like neighbours, and to about 0.03 electron. A positive imbalance makes Vzz more positive, but uneven p orbitals, which aren't counted, often outweigh it.", "The gradient at Pt is what is left of large parts that cancel.", "The gradient at Ni is less sure than the known error says. In our repeats of gradients over 0.3 × 10²¹ V/m² that passed our other checks, our DFT code's and VASP's sizes differed by over a quarter at 17 of 48 sites of Ni, against 4% of the sites of most other elements.", "At Hf, Ni and Cu, a coarser mesh of k-points may change the gradient by up to a quarter, or by 0.04 × 10²¹ V/m² where it is small."]}, "run_times": {"this_property": ["Our DFT code, r²SCAN single point with electric field gradients (4 atoms, 18,000 k-points): 3.0 min on 4 vCPUs (Intel Xeon).", "Our DFT code, r²SCAN single point with electric field gradients on a coarser k-mesh as a check (4 atoms, 6,615 k-points): 98 s on 4 vCPUs (Intel Xeon).", "Our DFT code, r²SCAN single point (4 atoms, 3,456 k-points): 42 s on 4 vCPUs (AMD EPYC).", "Together these used 21 vCPU-minutes."]}}